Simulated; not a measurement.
{"formula": "Mn(SO4)F", "space_group": "P-1", "property": "magnetic ground state among collinear orders", "method": {"name": "r²SCAN+U (U = 1.7 eV on Mn)", "program": "dft", "known_error": "On oxides and halides with a U in our tests, it told rightly whether a magnet has a net moment or is an antiferromagnet in 158 of 184, missed measured ordered moments by 0.3 μB on average, and gave an order to 10 of 11 that really have none. Its competing phases and elements may have used any of our builds. Put on one zero, their energies agreed within 0.13 meV per atom in nine of ten, but about one magnetic run in fifty ended in another state."}, "notes": ["The moments are spins alone, and a site's is that within a sphere whose radius is about 0.4 of its atom's shortest bond.", "A label such as Mn1 counts that element's sites, in the structure's order.", "In our tests on oxides, the gap in r²SCAN with a U missed measured ones by 0.5 eV on average, and was about as often too wide as too narrow."], "caution": "Some of these results are doubtful; see the notes after them.", "structure": {"cell": {"a": 5.035, "b": 5.305, "c": 7.36, "alpha": 110.17, "beta": 109.55, "gamma": 92.02}, "sites": [["Mn", "1a", 0, 0, 0], ["Mn", "1h", 0.5, 0.5, 0.5], ["S", "2i", 0.1357, 0.4305, 0.7559], ["O", "2i", 0.1595, 0.2888, 0.8954], ["O", "2i", 0.1511, 0.6536, 0.4141], ["O", "2i", 0.2023, 0.73, 0.8685], ["O", "2i", 0.354, 0.3525, 0.6594], ["F", "2i", 0.3161, 0.1382, 0.2426]], "relaxed_in": "r²SCAN+U (U = 1.7 eV on Mn)", "starting_structure": "a guess, made by putting other elements into another crystal's structure, and relaxing or resizing it with learned potentials"}, "values": {"magnetic_order": "ferromagnetic", "kind_of_order_is_decided_in_this_method": true, "net_moment_μB_per_formula_unit": 4.0, "magnetisation_T": 0.54, "site_moments_μB": {"Mn1": 3.32, "Mn2": 3.42, "F": 0.05}, "list_of_orders": [{"order": "parallel spins", "energy_meV_per_magnetic_atom": 0}, {"order": "spins opposed in none of the Mn1–Mn2 pairs at 3.68 Å, half of the Mn1–Mn1 pairs at 5.03 Å and half of the Mn1–Mn2 pairs at 5.28 Å", "energy_meV_per_magnetic_atom": 0.8}, {"order": "spins opposed in none of the Mn1–Mn2 pairs at 3.68 Å, all of the Mn1–Mn1 pairs at 5.03 Å and all of the Mn1–Mn2 pairs at 5.28 Å", "energy_meV_per_magnetic_atom": 1.7}, {"order": "spins opposed in all of the Mn1–Mn2 pairs at 3.68 Å, none of the Mn1–Mn1 pairs at 5.03 Å and none of the Mn1–Mn2 pairs at 5.28 Å", "energy_meV_per_magnetic_atom": 23}]}, "ground_state": {"method": "r²SCAN+U", "program": "dft", "energy_above_hull_meV_per_atom": 0}, "notes_on_the_results": {"notes": ["By their coarse meshes of k-points, the list's energies can be several meV off.", "The crystal's relaxation moved far from the starting structure.", "This is the lowest state found from 13 collinear starts. The list's distances and energies, per Mn, are from rougher runs with fewer k-points, on the structure relaxed from parallel spins. With the full k-points, and relaxed only where that promised a gain, the best other state of short period (spins opposed in none of the Mn1–Mn2 pairs at 3.68 Å, all of Mn1–Mn1 at 5.03 Å and all of Mn1–Mn2 at 5.28 Å) lies 1.7 meV per Mn higher. An order that turns over less often, as with two layers up and two down, or unevenly, as with one spin in four, lies closer to parallel spins, at +0.8 meV per Mn with the full k-points, but isn't counted as the best other state. The list leaves out further states, from +3.0 up.", "The electrons with a U may settle in several states, and this is the lowest that a search found in this cell."]}}